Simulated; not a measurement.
{"formula": "Zr3Cu4Ga4", "space_group": "Immm", "property": "relaxed structure and formation energy", "method": {"name": "r²SCAN", "program": "dft", "known_error": "On alloys and other crystals with few anions or none in our tests, it missed measured formation enthalpies by 0.05 eV per atom and volumes by 1.5% on average. Its competing phases and elements may have used any of our builds. Put on one zero, their energies agreed within 0.13 meV per atom in nine of ten, but about one magnetic run in fifty ended in another state."}, "notes": ["A learned potential took the relaxation's first steps, and DFT finished it. No distortion of lower symmetry was looked for, except any that an order of spins or orbitals brings, so the crystal may be unstable against one.", "The hull is built from a list of measured and predicted phases of these elements, in the same method. Most of those were relaxed by a learned potential and then loosely by DFT, which in a few left the potential's cell as it was.", "In our tests the cohesive energies of 22 transition metals missed by 0.4 eV per atom on average, and a compound carries its elements' errors in proportion.", "The states at the Fermi level are averaged over about 0.1 eV.", "A label such as Zr1 counts that element's sites, in the structure's order.", "The formation energy is relative to ω-Zr (lower in r²SCAN than its usual form), fcc Cu and α-Ga.", "Our list of phases has no other structure of this formula, so none was compared."], "values": {"formation_energy_eV_per_atom": -0.483, "energy_above_hull_meV_per_atom": 0, "cohesive_energy_eV_per_atom": 4.48, "band_gap_eV": 0.0, "states_at_fermi_level_per_eV_per_atom": 0.31, "unenhanced_sommerfeld_coefficient_mJ_per_K2_per_mol_of_atoms": 0.73, "density_g_per_cm3": 7.72, "volume_Å3_per_atom": 15.78, "magnetic_order": "none", "dimensions_of_bonding": 3, "is_polar": false, "nearest_neighbours_Å": {"Cu–Ga": 2.42, "Zr–Ga": 2.81, "Zr–Cu": 2.89}, "neighbours": {"Zr1": "6 Ga (4 at 2.81 and 2 at 2.87 Å), 8 Cu at 3.32 Å and 4 Zr at 3.62 Å", "Zr2": "6 Cu (4 at 2.89 and 2 at 2.96 Å), 6 Ga (4 at 2.92 and 2 at 2.94 Å) and 3 Zr (1 at 3.36 and 2 at 3.62 Å) [2 more Ga at 3.42 Å]", "Cu": "4 Ga (1 at 2.42, 2 at 2.44 and 1 at 2.47 Å), 1 Cu at 2.49 Å and 5 Zr (2 at 2.89, 1 at 2.96 and 2 at 3.32 Å) [2 more Cu at 2.97 Å]", "Ga1": "2 Cu at 2.42 Å, 1 Ga at 2.52 Å and 6 Zr (2 at 2.81 and 4 at 2.92 Å)", "Ga2": "6 Cu (4 at 2.44 and 2 at 2.47 Å) and 3 Zr (1 at 2.87 and 2 at 2.94 Å)"}, "lowest_mixture_of_other_formulas": [{"formula": "Zr6Cu16Ga7", "space_group": "Fm-3m", "share_of_atoms": 0.479, "formation_energy_eV_per_atom": -0.352, "structure_is_by_analogy": true}, {"formula": "Zr2CuGa3", "space_group": "Cm", "share_of_atoms": 0.446, "formation_energy_eV_per_atom": -0.595, "structure_is_from": "the Materials Project"}, {"formula": "ZrCuGa", "space_group": "P-6m2", "share_of_atoms": 0.074, "formation_energy_eV_per_atom": -0.512, "structure_is_by_analogy": true}], "energy_above_that_mixture_meV_per_atom": -10}, "structure": {"cell": {"a": 4.05, "b": 6.421, "c": 13.347}, "sites": [["Zr", "2a", 0, 0, 0], ["Zr", "4j", 0.5, 0, 0.3743], ["Cu", "8l", 0, 0.3058, 0.3268], ["Ga", "4h", 0, 0.1965, 0.5], ["Ga", "4i", 0, 0, 0.2147]], "relaxed_in": "r²SCAN", "before_relaxation": {"source": "a calculated one, made by putting other elements into a structure from the Materials Project or the Crystallography Open Database and relaxing it with the learned potential PET-OMat", "space_group": "Immm", "cell": {"a": 4.061, "b": 6.454, "c": 13.499}, "sites": [["Zr", "2a", 0, 0, 0], ["Zr", "4j", 0.5, 0, 0.3742], ["Cu", "8l", 0, 0.3048, 0.3277], ["Ga", "4h", 0, 0.1961, 0.5], ["Ga", "4i", 0, 0, 0.2147]]}}, "notes_on_the_results": {"notes": ["The relaxed crystal is itself among the listed phases, one from Alexandria.", "No lower state came from starting with parallel spins."]}, "run_times": {"relaxation_and_ground_state": ["The learned potential PET-MAD, first guess at the structure, which DFT may not use (11 atoms): 18 s on 4 vCPUs (Intel Xeon).", "r²SCAN single point, 5 runs (11 atoms): from 13 s (192 k-points, light settings) to 27 s (480 k-points) on 4 vCPUs (AMD EPYC), summing to 94 s.", "r²SCAN relaxation, 2 runs (11 atoms): 10 s (243 k-points, 5 steps) and 15 s (480 k-points, 4 steps) on 16 vCPUs (AMD EPYC).", "r²SCAN single point with band energies (11 atoms, 240 k-points, bands at 210 k-points): 13 s on 16 vCPUs (AMD EPYC).", "Together these used 18 vCPU-minutes."]}}